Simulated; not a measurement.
{"formula": "CrFeIr2", "space_group": "P4/mmm", "property": "electric field gradients and quadrupole couplings", "method": {"name": "r²SCAN", "program": "dft", "known_error": "These runs use the DFT code's usual PAW data, as the ground state did."}, "notes": ["The gradients are for atoms at rest. Vzz is the tensor's principal value of largest size. A coupling is the size of eQVzz/h, for the isotope's tabulated quadrupole moment Q (Stone, IAEA, INDC(NDS)-0833, 2021).", "Spin–orbit coupling is left out, which can move the gradients at and beside Ir. In our tests it moved some heavy elements' by next to nothing, and Bi's in Bi₂Se₃ by over half.", "The gradients are those of the magnetic state, whose order, uneven filling of the orbitals or slight distortion can give a site a gradient or an asymmetry that the structure's symmetry forbids. Where it makes a site's atoms differ, the largest is given. An NQR line leaves out the hyperfine field of that order, which would split it.", "The remaining notes are on the crystal's structure and ground state.", "r²SCAN can give a metal moments that are too large, or that the real one lacks, and can choose the wrong order."], "caution": "Some of these results are doubtful; see the notes after them.", "structure": {"cell": {"a": 2.73, "c": 7.193}, "sites": [["Cr", "1a", 0, 0, 0], ["Fe", "1b", 0, 0, 0.5], ["Ir", "2h", 0.5, 0.5, 0.2575]], "relaxed_in": "r²SCAN", "starting_structure": "a calculated one from the Alexandria database"}, "values": {"sites": {"Cr": {"Vzz_1e21_V_per_m2": -1.19, "asymmetry": 0.0, "isotope": "53Cr", "quadrupole_coupling_size_MHz": 4.31, "highest_NQR_line_MHz": 2.15}, "Fe": {"Vzz_1e21_V_per_m2": -1.1, "asymmetry": 0.0}, "Ir": {"Vzz_1e21_V_per_m2": 9.98, "asymmetry": 0.0, "Vzz_axis": "along c", "isotope": "191Ir", "quadrupole_coupling_size_MHz": 197, "highest_NQR_line_MHz": 98.4}}}, "ground_state": {"method": "r²SCAN", "program": "dft", "energy_above_hull_meV_per_atom": 0, "magnetic_order": "antiferromagnetic"}, "notes_on_the_results": {"notes": ["By Löwdin's projections in the DFT code, Ir's d orbitals hold 8.01 electrons, and dxy + dx²−y² − (dxz + dyz)/2 − dz² is −0.09, with z along the axis of Vzz. These counts move charge from anions to cations, so they compare only between sites with like neighbours, and to about 0.03 electron. A positive imbalance makes Vzz more positive, but uneven p orbitals, which aren't counted, often outweigh it.", "The gradient at Ir is less sure than the known error says.", "At Cr and Fe, a coarser mesh of k-points may change the gradient by up to a quarter, or by 0.04 × 10²¹ V/m² where it is small."]}, "run_times": {"this_property": ["r²SCAN single point with electric field gradients (8 atoms, 3,600 k-points, spin-polarised): 43 s on 16 vCPUs (Intel Xeon).", "r²SCAN single point with electric field gradients on a coarser k-mesh as a check (8 atoms, 1,728 k-points, spin-polarised): 3.7 min on 4 vCPUs (Intel Xeon).", "r²SCAN single point (8 atoms, 810 k-points, spin-polarised): 2.0 min on 4 vCPUs (Intel Xeon).", "Together these used 35 vCPU-minutes."]}}